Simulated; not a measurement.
{"formula": "Li2O", "space_group": "Fm-3m", "property": "the elastic constants, and the bulk, shear and Young's moduli", "method": {"name": "small strains, starting from the crystal as relaxed in rVV10", "program": "VASP 6.6.1", "run_in": "rVV10", "as_run": ["VASP strained the relaxed crystal, in rVV10."], "in_general": "The cell is strained slightly along each independent direction, its atoms are relaxed, and the elastic constants are read from the stresses, in the ground state's own method and magnetic order. The moduli are Hill's means for a dense polycrystal at 0 K. They say how a perfect crystal gives at first, and nothing of when it yields or breaks. Our DFT code, VASP or ABINIT gives the forces and stresses, and our own scripts fit the constants to them. Outside our DFT code they also relax the atoms, and they correct VASP's stress for its cutoff."}, "notes": ["VASP strained the relaxed crystal, in rVV10."], "values": {"bulk_modulus_in_GPa": 82, "shear_modulus_in_GPa": 70, "Young's_modulus_in_GPa": 164}, "structure": {"cell": {"a": 4.615}, "sites": [["Li", "8c", 0.25, 0.25, 0.25], ["O", "4a", 0, 0, 0]], "relaxed_in": "rVV10", "starting_structure": "a measured one from the Crystallography Open Database"}, "notes_on_the_results": {"notes": ["Elastic constants in GPa (atoms relaxed under strains of about 1%): C₁₁ = 206, C₁₂ = 19.9, C₄₄ = 58.5.", "A polycrystal, by Hill's mean: bulk modulus 82.0 GPa, shear modulus 70.5 GPa, Young's modulus 164 GPa, Poisson's ratio 0.17."]}, "run_times": {"this_calculation": ["The learned potential PET-OMat, finite-difference Hessian to precondition DFT's relaxation, 2 runs (3 atoms): 11 s each on 4 vCPUs (AMD EPYC).", "VASP, rVV10 relaxation in a fixed cell for the elastic constants, 2 runs (3 atoms, 9×9×9 k-mesh, 2 steps): 21 to 27 s each on 16 vCPUs (AMD EPYC).", "Together these used 14 vCPU-minutes."]}}